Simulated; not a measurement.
{"formula": "Ca2RhAgC", "space_group": "P4/mmm", "property": "Bader charges", "method": {"name": "r²SCAN, with Bader's analysis of the density", "program": "our DFT code", "known_error": "In our tests on over 100 crystals, our DFT code's and VASP's mean charges of an element differed by 0.01 e in the median, and by about 0.3 e at most, in perchlorates, where our DFT code's match a calculation with all the electrons."}, "notes": ["A Bader charge is not an oxidation state: in a salt it's usually smaller, and in an alloy it also counts how the atoms share the space.", "Our own script averages the atoms' charges, and gives any maximum of the density on a bond between two like atoms of a non-metal or metalloid to those atoms.", "Electrons between the atoms, as in an electride, count as an atom's unless the density has a maximum there."], "structure": {"cell": {"a": 5.133, "c": 3.825}, "sites": [["Ca", "2e", 0, 0.5, 0.5], ["Rh", "1a", 0, 0, 0], ["Ag", "1c", 0.5, 0.5, 0], ["C", "1b", 0, 0, 0.5]], "relaxed_in": "r²SCAN", "starting_structure": "a calculated one from the Alexandria database"}, "values": {"mean_charges_e": {"Ca": 1.4, "Rh": -0.54, "Ag": -0.98, "C": -1.3}, "mean_basin_volumes_Å3": {"Ca": 13.9, "Rh": 25.9, "Ag": 32.7, "C": 14.4}}, "ground_state": {"method": "r²SCAN", "program": "our DFT code", "energy_above_hull_meV_per_atom": 87, "magnetic_order": "none"}, "run_times": {"this_property": ["Our DFT code, r²SCAN single point with Bader charges (5 atoms, 882 k-points): 8 s on 4 vCPUs (AMD EPYC)."]}}